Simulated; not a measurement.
{"formula": "HoAsSe", "space_group": "Pnma", "property": "plasma frequency and Fermi velocity", "method": {"name": "r²SCAN", "program": "Our DFT code and BoltzTraP2 26.3.1", "known_error": "In our tests on 28 metals, its plasma frequencies missed the measured ones by 13% in the median and were mostly too high, most of all in the magnets Fe and FeSn, at 1.7 and 2.6 times the measured."}, "notes": ["The remaining notes are on the crystal's structure and ground state.", "Ho is calculated as trivalent, with its 4f electrons held in the core, so their moment and levels are left out. Its PAW file is pslibrary's, regenerated with an added f projector that was set by agreement with VASP."], "caution": "Some of these results are doubtful; see the notes after them.", "values": {"plasma_frequency_eV": null, "rms_fermi_velocity_1e5_m_per_s": null, "resistivity_times_mean_free_path_1e-16_ohm_m2": null}, "structure": {"cell": {"a": 17.392, "b": 3.876, "c": 3.91}, "sites": [["Ho", "4c", 0.1397, 0.25, 0.2356], ["As", "4c", 0.0017, 0.25, 0.7141], ["Se", "4c", 0.3125, 0.25, 0.2377]], "relaxed_in": "r²SCAN", "starting_structure": "a calculated one from the Materials Project"}, "ground_state": {"method": "r²SCAN", "program": "our DFT code", "energy_above_hull_meV_per_atom": 0, "magnetic_order_without_4f_moments": "none"}, "notes_on_the_results": {"notes": ["The sums over the Fermi surface are at 300 K, without spin–orbit coupling. The plasma frequency is Drude's, unscreened. All electrons are taken to have one mean free path λ, which isn't calculated. Correlations that make electrons heavier are left out. The figures below failed a check, so they are only a guide, and aren't given as values.", "The plasma frequency is 0.69 eV along b, 0.40 along c and 0.12 along a, with a root mean square of 0.47. The root-mean-square velocity is 5.24 × 10⁵ m/s. On their own k-mesh, these sums have 0.007 states per eV and atom at the Fermi level.", "The resistivity times λ is 686 × 10⁻¹⁶ Ω m² along b, 1500 along c and 13000 along a, with a harmonic mean of 1400. A product of over 999 isn't given as a value, since it is only rough, and the k-mesh's noise can make it far too low.", "With under 0.02 states per eV and atom at the Fermi level the sums are unsure, since the k-meshes may miss or misjudge such small pockets of carriers. The valence and conduction bands overlap by next to nothing, if at all, so the number of carriers depends strongly on the temperature.", "These figures aren't settled: between the two densest k-meshes that were used, the lowest, the middle and the highest plasma frequency differ by 0.00, 0.00 and 0.06 eV, and their root mean square by 7%.", "A plasma frequency under 0.2 eV may be mostly the k-mesh's noise.", "These figures fail our check of the slopes at some points, where the interpolated ones are about 13% too shallow.", "The remaining notes are on the crystal's structure and ground state.", "Only estimates put some other structures of this formula higher, so one may still be lower. They rest partly on a stored DFT result in VASP's r²SCAN, shifted by a fit to the scale of our DFT code's r²SCAN, and partly on a structure that a learned potential relaxed, and DFT didn't.", "The ground state's bands, in r²SCAN, touch or overlap only slightly, and that functional can close a real gap."]}, "run_times": {"this_property": ["Our DFT code, r²SCAN single point with band energies, 26 runs (12 atoms, 80 k-points): from 12 s (bands at 70 k-points) to 79 s (bands at 1,495 k-points) on 16 vCPUs (AMD EPYC), summing to 22 min.", "BoltzTraP2, band interpolation and Boltzmann transport, 5 runs (12 atoms): from 4 s (6 bands, 70 irreducible k-points) to 53 s (7 bands, 2,520 irreducible k-points) on 4 vCPUs (AMD EPYC), summing to 79 s.", "BoltzTraP2, band interpolation and Boltzmann transport, 2 runs (12 atoms, 7 bands): 2.5 min (6,732 irreducible k-points) and 17 min (13,454 irreducible k-points) on 32 vCPUs (Intel Xeon).", "Together these used 16 vCPU-hours."]}}